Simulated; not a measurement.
{"formula": "C16H8In2O10", "space_group": "I4_122", "property": "surface energy and band edges", "of": {"face": "(0 0 1)", "termination": "C, with 2 H at 0.20 Å, C2O2 at 0.70 Å, half a plane of H4O2 at 0.81 Å and 3 C at 1.87 Å beneath it as cut"}, "method": {"name": "r²SCAN+rVV10 on a slab", "program": "dft"}, "notes": ["The cut isn't flat, but goes round some atoms.", "The cut breaks 2.5 In–O (2.11 to 2.13 Å) and 0.8 C–C (1.48 Å) bonds per nm², for the two new faces together.", "The slab is bare and stoichiometric. A learned potential (PET-OMat) chose its cut and starting positions, from which r²SCAN+rVV10 relaxed it, with its middle held.", "The remaining notes are on the crystal's structure and ground state.", "The gap in r²SCAN+rVV10 is typically 20 to 30% too narrow, by our tests."], "caution": "Some of these results are doubtful; see the notes after them.", "values": {"surface_energy_J_per_m2": null, "ionisation_energy_eV": null, "electron_affinity_eV": null}, "structure": {"cell": {"a": 15.53, "c": 12.377}, "sites": [["In", "8e", 0.1857, 0.8143, 0], ["H", "8c", 0, 0, 0.1257], ["H", "8f", 0.6864, 0.25, 0.125], ["H", "16g", 0.0641, 0.6228, 0.8261], ["C", "8c", 0, 0, 0.213], ["C", "8c", 0, 0, 0.4403], ["C", "16g", 0.0368, 0.5678, 0.8678], ["C", "16g", 0.0388, 0.5668, 0.9803], ["C", "16g", 0.0842, 0.6368, 0.0403], ["O", "8f", 0.7482, 0.25, 0.125], ["O", "16g", 0.095, 0.7074, 0.992], ["O", "16g", 0.1091, 0.6181, 0.1347]], "relaxed_in": "r²SCAN+rVV10", "starting_structure": "a measured one from the Crystallography Open Database", "slab": {"atoms": 144, "thickness_A": 12.4, "surface_cell": {"a": 15.53, "b": 15.53, "gamma": 90.0}}}, "ground_state": {"method": "r²SCAN+rVV10", "program": "dft", "energy_above_hull_meV_per_atom": 179, "magnetic_order": "none"}, "notes_on_the_results": {"notes": ["More than 3.5 Å below the face, neighbouring atoms move 0.5 Å against each other as the slab relaxes, so it may no longer be a piece of this crystal. So its figures are unreliable, and none is given as a value."], "on_the_method": {"known_error": "None applies, since it gives no value."}}, "run_times": {"this_property": ["The learned potential PET-OMat, first guess at the structure, which DFT may not use (72 atoms): 18 s on 4 vCPUs (AMD EPYC).", "The learned potential PET-OMat, screening and relaxations of candidate slabs, 7 runs: from 9 s (at most 128 atoms) to 15 min (at most 200 atoms, 5 faces) on 16 vCPUs, summing to 42 min.", "r²SCAN+rVV10 relaxation in a fixed cell, 7 runs (cell with vacuum): from 68 s (72 atoms, 4 k-points, 11 steps) to 7.0 min (144 atoms, 9 k-points, 20 steps) on 16 vCPUs (AMD EPYC), summing to 25 min.", "r²SCAN+rVV10 single point, 21 runs: from 19 s (72 atoms, 12 k-points) to 15 min (216 atoms, 15 k-points, cell with vacuum) on 16 vCPUs, summing to 73 min.", "r²SCAN+rVV10 single point with band energies, 3 runs: from 11 s (72 atoms, 2×2×2 k-mesh, bands at 1 k-point) to 5.5 min (144 atoms, 25 k-points, bands at 14 k-points, cell with vacuum) on 16 vCPUs (AMD EPYC), summing to 11 min.", "HSE06 single point with band energies (72 atoms, 2×2×2 k-mesh, bands at 3 k-points): 2.1 min on 32 vCPUs (AMD EPYC).", "HSE06 single point, 2 runs (cell with vacuum): 1.8 min (72 atoms, 4 k-points) and 1.9 min (144 atoms, 1 k-point) on 16 vCPUs (AMD EPYC).", "Together these used 42 vCPU-hours.", "These runs were for 6 cuts of its faces together."]}}